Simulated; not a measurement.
{"formula": "Ni3CoF8", "space_group": "C222", "property": "effective masses", "method": {"name": "r²SCAN+U without spin–orbit coupling or phonons, as the bare bands' conductivity masses, averaged over each edge's carriers at 300 K", "program": "The DFT code and BoltzTraP2 26.3.1"}, "notes": ["A carrier's mass is the harmonic mean over directions.", "The distance to the next band is the least at one k-point, among the states within 0.1 eV of the edge.", "The masses are averaged over magnetic domains.", "A density-of-states mass is that of one band with both spins which would hold as many carriers.", "The moments are held in their order, which a real crystal may have lost at 300 K. Another order, even of nearly the same energy, can halve or double a heavy mass.", "Values are capped at 50 mₑ. A heavier mass is only rough, and the interpolation's noise can make it far too light.", "These masses can depend strongly on the U, and with the same U two codes differed by a quarter in one of our tests. Real carriers in such a crystal may hop as small polarons, which are left out.", "Coordinates of k are in the reciprocal axes of the conventional cell.", "The remaining notes are on the crystal's structure and ground state.", "In our tests on five chlorides and bromides, the gap in r²SCAN with a U was up to 1.5 eV too narrow. We have tested no fluoride, whose gap may be several eV too narrow.", "r²SCAN+U can choose the wrong magnetic order, or give one to a crystal that really has none."], "caution": "Some of these results are doubtful; see the notes after them.", "structure": {"cell": {"a": 5.431, "b": 9.196, "c": 5.979}, "sites": [["Ni", "2a", 0, 0, 0], ["Ni", "4k", 0.25, 0.25, 0.7518], ["Co", "2d", 0, 0, 0.5], ["F", "4g", 0, 0.219, 0], ["F", "4h", 0, 0.2217, 0.5], ["F", "8l", 0.2442, 0.0311, 0.7538]], "relaxed_in": "r²SCAN+U (U = 2.4 eV on Ni and 2.3 eV on Co)", "starting_structure": "a calculated one from the Alexandria database"}, "values": {"electron_mass_mₑ": 28, "electron_masses_by_direction_mₑ": {"along c": 20, "along a": 24, "along b": "over 50"}, "electron_density_of_states_mass_mₑ": 21, "effective_density_of_conduction_states_at_300_K_per_cm3": 2.3e+21, "conduction_bottom_at": "near k = (0.51, 0.03, 0.5)", "distance_to_the_next_conduction_band_of_its_spin_eV": 0.01, "distance_to_the_conduction_bottom_of_the_other_spin_eV": 0.01, "hole_mass_mₑ": "over 50", "hole_masses_by_direction_mₑ": {"along c": 31, "along a": "over 50", "along b": "over 50"}, "hole_density_of_states_mass_mₑ": 25, "effective_density_of_valence_states_at_300_K_per_cm3": 3.2e+21, "valence_top_at": "zone-boundary point k = (0, 0, 0.5)", "distance_to_the_next_valence_band_of_its_spin_eV": 0.0, "distance_to_the_valence_top_of_the_other_spin_eV": 0.69}, "ground_state": {"method": "r²SCAN+U", "program": "dft", "energy_above_hull_meV_per_atom": 100, "magnetic_order": "ferrimagnetic", "kind_of_order_is_decided_in_this_method": false}, "notes_on_the_results": {"notes": ["Electrons, whose edge lies at a point near k = (0.51, 0.03, 0.5): 19.9 mₑ along c, 23.5 along a and 81 along b, with a harmonic mean of 28.5. Their density-of-states mass, that of one band with both spins which would hold as many carriers as all their valleys do, is 20.6 mₑ. At the edge's own wavevector, the next band of its spin lies 0.05 eV higher. Among the states within 0.1 eV of the edge, that vertical distance falls to about 0.01 eV. The other spin's edge lies about 0.01 eV higher.", "The valence band comes within 0.02 eV of its top at a point near k = (0.51, 0.03, 0.5) too.", "Holes, whose edge lies at the zone-boundary point k = (0, 0, 0.5): 31.2 mₑ along c, 74 along a and 130 along b, with a harmonic mean of 56. Their band comes within 0.02 eV of that edge at a point near k = (0.51, 0.03, 0.5), where the gap counts as direct. Their density-of-states mass, that of one band with both spins which would hold as many carriers as all their valleys do, is 25.4 mₑ. At the edge's own wavevector, the next band of its spin lies 0.04 eV lower. Among the states within 0.1 eV of the edge, that vertical distance falls to zero. The other spin's edge lies about 0.69 eV lower.", "The remaining notes are on the crystal's structure and ground state.", "The magnetic order is undecided, since the lowest states are too close to rank with confidence."], "on_the_method": {"known_error": "We have no test on magnets or on bands as narrow as its electrons' and holes', whose masses depend strongly on the functional and the U, and whose real carriers often hop as small polarons."}}, "run_times": {"this_property": ["r²SCAN+U single point with band energies, 5 runs (12 atoms, 240 k-points, spin-polarised): from 17 s (bands at 1 k-point) to 59 s (bands at 320 k-points) on 16 vCPUs (AMD EPYC), summing to 3.2 min.", "BoltzTraP2, band interpolation and Boltzmann transport (12 atoms, 10 bands, 368 irreducible k-points): 8 s on 4 vCPUs (Intel Xeon).", "Together these used 51 vCPU-minutes."]}}